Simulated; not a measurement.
{"formula": "K2MgPu2Se6", "space_group": "C2/m", "property": "orbital make-up of the electronic states", "method": {"name": "r²SCAN+rVV10, with Löwdin's projections of the states", "program": "our DFT code", "known_error": "In our tests on 61 crystals, our DFT code and VASP agreed within 0.05 eV on a centre and 1 point on a share nine times in ten, but another choice of orbitals often changes a share by 10 to 60% of itself, and typically moves a centre by 0.1 eV, or by 0.3 for an early metal's d and 0.7 for a metal's p."}, "notes": ["Our DFT code projects the states on free atoms' orbitals, made orthogonal by Löwdin's method, and our own script averages over energy, so counts and shares are approximate.", "A shell's centre is the mean energy of the middle 80% of its filled states, over all its element's atoms, and its marks are the means around their 10% and 90% points. Its count includes its share of the bonds, so a formally empty shell has one too.", "Energies are from the valence-band top, and states are counted down to −12 eV, or −17 for K 3p, Pu 6d and Se 4p. A shell may have gaps between its marks, so its centre is a mean and needn't be a level. Weight in a distant band can pull a mark far out, and the centre too.", "In reality the 5f states of Pu are much changed by spin–orbit coupling and by correlation, which are left out, so their figures are only a rough guide.", "The shares of the highest filled and the lowest empty state are means over any states that are degenerate with them. Those within 0.3 eV can differ, since a flatter band nearby can outweigh that state.", "The rest of the states lies in shells that aren't named, such as most elements' outer s, or in no orbital, as between the atoms. Most metals' empty p shells aren't projected on, so their neighbours' counts and shares take in part of that weight.", "The d shell of Pu is wide enough to take in part of the neighbours' states, so its weight in the filled states can be too high.", "These states are calculated without spin–orbit coupling, which would split Se 4p.", "The remaining notes are on the crystal's structure and ground state.", "A partly filled 5f shell has several states in r²SCAN, and a calculation can end in one that is up to 0.1 eV per atom above the lowest, with another gap and another ranking of the magnetic orders.", "r²SCAN puts the filled 5f levels of plutonium too high and the empty ones too low, so the real gap may be much wider than r²SCAN's.", "With spin–orbit coupling a gap in r²SCAN+rVV10 is usually too narrow, so it needn't be nearer the real one than the gap without.", "r²SCAN+rVV10 can choose the wrong magnetic order, or give one to a crystal that really has none."], "caution": "The crystal's structure or ground state is in some doubt; see the notes after the results.", "values": {"filled_shells": {"K 3p": {"electrons_per_atom": 6.0, "centre_eV": -13.34, "lower_mark_eV": -13.4, "upper_mark_eV": -13.1}, "Pu 6d": {"electrons_per_atom": 2.4, "centre_eV": null, "lower_mark_eV": null, "upper_mark_eV": -1.2}, "Pu 5f": {"electrons_per_atom": 5.1, "centre_eV": -1.32, "lower_mark_eV": -2.1, "upper_mark_eV": -0.4}, "Se 4p": {"electrons_per_atom": 4.7, "centre_eV": -1.69, "lower_mark_eV": -3.0, "upper_mark_eV": -0.6}}, "shares_within_0.3_eV_of_the_valence_band_top_percent": {"Pu 5f": 51, "Se 4p": 45, "Pu 6d": 1, "the rest": 2}, "shares_within_0.3_eV_of_the_conduction_band_bottom_percent": {"Pu 5f": 86, "Se 4p": 10, "Pu 6d": 2, "the rest": 2}, "shares_of_the_highest_filled_state_percent": {"Pu 5f": 76, "Se 4p": 24, "the rest": 1}, "shares_of_the_lowest_empty_state_percent": {"Pu 5f": 98, "Se 4p": 2, "the rest": 1}, "other_spins_edge_below_the_valence_band_top_eV": 0.49, "other_spins_edge_above_the_conduction_band_bottom_eV": 1.39, "top_and_bottom_have_opposite_spins": false}, "structure": {"cell": {"a": 7.158, "b": 12.136, "c": 7.988, "beta": 106.51}, "sites": [["K", "4g", 0, 0.1668, 0], ["Mg", "2c", 0, 0, 0.5], ["Pu", "4h", 0, 0.3339, 0.5], ["Se", "4i", 0.2606, 0, 0.2999], ["Se", "8j", 0.2326, 0.1663, 0.6997]], "relaxed_in": "r²SCAN+rVV10", "starting_structure": "a calculated one from the Alexandria database"}, "ground_state": {"method": "r²SCAN+rVV10", "program": "our DFT code", "energy_above_hull_meV_per_atom": 60, "magnetic_order": "ferromagnetic", "kind_of_order_is_decided_in_this_method": false}, "notes_on_the_results": {"notes": ["Part of Pu 6d lies far down, among the s bands, which pull its lower mark down to −11.8 eV, and can pull its centre too, which comes out at −3.95 eV, so neither is given as a value.", "The highest energy at which K 3p holds most of the states is −13.24 eV, and the next band begins 0.60 eV above that.", "The remaining notes are on the crystal's structure and ground state.", "The ground state's moments on plutonium are the spins alone, without the orbital moments that spin–orbit coupling brings. The real moments on plutonium, and their order, may be quite different, or they may vanish.", "The magnetic order is undecided, since the lowest states are too close to rank with confidence."]}, "run_times": {"this_property": ["Our DFT code, r²SCAN+rVV10 single point with density of states (11 atoms, 100 k-points, 800-point k-mesh for the density of states, spin-polarised): 2.5 min on 16 vCPUs (Intel Xeon)."]}}